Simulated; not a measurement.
{"formula": "Sc5Ge3", "space_group": "P6_3/mcm", "property": "relaxed structure and ground state", "method": {"name": "rVV10", "program": "VASP 6.6.1", "in_general": "The crystal is relaxed with density functional theory in VASP, a plane-wave PAW code, using rVV10, a nonlocal van der Waals functional, with spin. DFT starts from a learned potential's guess (PET-MAD or PET-OMat) where that lies near the starting structure, and from the starting structure too where the guess goes far. A few collinear magnetic orders are tried wherever a moment survives, and the relaxation keeps the starting symmetry unless such an order lowers it. All this is at 0 K, for perfectly ordered crystals, without zero-point energy, spin–orbit coupling or a Hubbard U. VASP gives the energies, forces and stresses, and our own optimiser moves the atoms and the cell, with the stress corrected for the finite cutoff."}, "values": {"volume_Å3_per_atom": 20.39, "density_g_per_cm3": 4.51, "formation_energy_eV_per_atom": -0.788, "band_gap_eV": 0.0, "magnetic_order": "none"}, "structure": {"cell": {"a": 7.983, "c": 5.912}, "sites": [["Sc", "4d", "1/3", "2/3", 0], ["Sc", "6g", 0.2393, 0, 0.25], ["Ge", "6g", 0.6064, 0, 0.25]], "relaxed_in": "rVV10", "starting_structure": "a calculated one from the Materials Project", "before_relaxation": {"space_group": "P6_3/mcm", "cell": {"a": 7.943, "c": 5.912}, "sites": [["Sc", "4d", "1/3", "2/3", 0], ["Sc", "6g", 0.2408, 0, 0.25], ["Ge", "6g", 0.6067, 0, 0.25]]}}, "notes_on_the_results": {"notes": ["Relaxed Sc₅Ge₃: space group P6_3/mcm, 16 atoms in the primitive cell, 20.39 Å³ per atom, 4.51 g/cm³", "Neighbours: Sc1 has 6 Ge at 2.87 Å and 8 Sc (2 at 2.96 and 6 at 3.44 Å). Sc2 has 5 Ge (2 at 2.74, 1 at 2.93 and 2 at 3.20 Å) and 10 Sc (2 at 3.31, 4 at 3.44 and 4 at 3.52 Å). Ge has 9 Sc at 2.74 to 3.20 Å. The shortest Ge–Ge distance is 3.41 Å.", "Formation energy: −0.788 eV per atom, from hcp Sc (space group P6_3/mmc) and Ge (space group Fd-3m).", "Magnetism: no moments. No lower state came from starting with parallel spins.", "Band gap (rVV10): none, so it is a metal. The density of states at the Fermi level, averaged over about 0.1 eV, is 0.59 per eV per atom."]}, "run_times": {"this_calculation": ["VASP, rVV10 single point, 4 runs (16 atoms): from 1.7 min (96 k-points, light settings) to 3.6 min (175 k-points) on 32 vCPUs (AMD EPYC), summing to 10 min.", "The learned potential PET-OMat, finite-difference Hessian to precondition DFT's relaxation (16 atoms): 10 s on 4 vCPUs (Intel Xeon).", "VASP, rVV10 relaxation (16 atoms, 80 k-points, 3 steps): 4.2 min on 32 vCPUs (Intel Xeon).", "VASP, rVV10 single point with band energies (16 atoms, 175 k-points, bands at 64 k-points): 8.6 min on 32 vCPUs (AMD EPYC).", "Together these used 12 vCPU-hours."]}}